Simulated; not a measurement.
{"formula": "CdZnSe2", "space_group": "Cm", "property": "self-trapping of a carrier as a small polaron", "of": {"carrier": "hole"}, "method": {"name": "r²SCAN+rVV10 supercell at one k-point, searched from several distortions in PBEsol, with the carrier's self-interaction avoided by taking its energy from an orbital of the distorted, neutral cell and its forces from a run with a twentieth of it", "program": "VASP 6.6.1, with our DFT code for the permittivities", "known_error": "In 34 cases in oxides and halides, of which only three were free holes, it agreed with measurement on whether a carrier traps itself."}, "notes": ["A starting distortion around a single atom was calculated for Se, and for no other element. A lower state may have been missed, since the starting structures covered three of the four sites of Se.", "Only a few of the crystal's bonds and sites were distorted, so a trap elsewhere isn't ruled out.", "The remaining notes are on the crystal's structure and ground state.", "The gap in r²SCAN+rVV10 is typically 20 to 30% too narrow, by our tests."], "values": {"trapping_energy_eV": 0.0}, "structure": {"cell": {"a": 13.726, "b": 4.123, "c": 7.23, "beta": 99.62}, "sites": [["Cd", "2a", 0, 0, 0], ["Cd", "2a", 0.2438, 0, 0.7335], ["Zn", "2a", 0.4926, 0, 0.484], ["Zn", "2a", 0.7485, 0, 0.2447], ["Se", "2a", 0.1949, 0, 0.0709], ["Se", "2a", 0.4381, 0, 0.7878], ["Se", "2a", 0.6731, 0, 0.5285], ["Se", "2a", 0.9295, 0, 0.3179]], "relaxed_in": "r²SCAN+rVV10", "starting_structure": "a calculated one from the Alexandria database"}, "ground_state": {"method": "r²SCAN+rVV10", "program": "our DFT code", "energy_above_hull_meV_per_atom": 10, "magnetic_order": "none"}, "notes_on_the_results": {"notes": ["The supercell has 48 atoms, and its images lie 11.0 Å apart. In that cell, at one mean-value k-point, away from Γ, VASP relaxed five starting distortions with PBEsol, in which none bound the hole, and then the likeliest of them with r²SCAN+rVV10. In r²SCAN+rVV10, at that k-point, the undistorted cell's highest filled orbital is 80% on Se, 12% on Zn and 8% on Cd, counting only what lies within spheres about the atoms.", "No self-trapped hole was found. From the likeliest starting structure it spread too far to count as localised in both functionals, even when the forces that it exerts on the atoms were artificially increased. So the trapping energy is given as 0. A large polaron, wider than the cell, isn't ruled out.", "The remaining notes are on the crystal's structure and ground state.", "Another structure of this formula, one built by analogy in space group I-42d, lies 5 meV per atom below the crystal."]}, "run_times": {"this_property": ["Our DFT code, r²SCAN single point, 2 runs (8 atoms): 9 s (48 k-points) and 24 s (200 k-points) on 4 vCPUs (AMD EPYC).", "Our DFT code, r²SCAN single point with band energies, 2 runs (8 atoms, 48 k-points): 8 s (bands at 5 k-points) and 26 s (bands at 108 k-points) on 4 vCPUs (AMD EPYC).", "Our DFT code, r²SCAN DFPT Γ-point phonons, permittivity and Born charges with their ground state (8 atoms, 128 k-points, 363-point k-mesh for the density and further k-points of its own for the field's response): 2.2 min on 16 vCPUs (AMD EPYC)."]}}